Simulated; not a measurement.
{"formula": "Sc3FeRu4", "space_group": "P4/mmm", "property": "Bader charges", "method": {"name": "r²SCAN, with Bader's analysis of the density", "program": "our DFT code", "known_error": "In our tests on over 100 crystals, our DFT code's and VASP's mean charges of an element differed by 0.01 e in the median, and by about 0.3 e at most, in perchlorates, where our DFT code's match a calculation with all the electrons."}, "notes": ["Sites are numbered by element in the order of the structure's list, and are given only where an element's atoms differ by 0.05 e or more.", "A Bader charge is not an oxidation state: in a salt it's usually smaller, and in an alloy it also counts how the atoms share the space.", "Our own script averages the atoms' charges, and gives any maximum of the density on a bond between two like atoms of a non-metal or metalloid to those atoms.", "Electrons between the atoms, as in an electride, count as an atom's unless the density has a maximum there.", "The remaining notes are on the crystal's structure and ground state.", "r²SCAN puts the magnetic metals Cr, Fe and Co too low in energy beside many of their compounds, so one that has been made can seem unstable, most of all where that element is among its competing phases.", "A non-collinear magnetic order, of which none was calculated, may be lower.", "r²SCAN can give a metal moments that are too large, or that the real one lacks, and can choose the wrong order."], "caution": "The crystal's structure or ground state is in some doubt; see the notes after the results.", "values": {"mean_charges_e": {"Sc": 1.48, "Fe": 0.5, "Ru": -1.23}, "charges_of_unlike_sites_e": {"Ru1": -1.49, "Ru2": -0.98}, "mean_basin_volumes_Å3": {"Sc": 9.8, "Fe": 11.1, "Ru": 20.8}}, "structure": {"cell": {"a": 3.141, "c": 12.55}, "sites": [["Sc", "1a", 0, 0, 0], ["Sc", "2g", 0, 0, 0.256], ["Fe", "1b", 0, 0, 0.5], ["Ru", "2h", 0.5, 0.5, 0.1291], ["Ru", "2h", 0.5, 0.5, 0.3898]], "relaxed_in": "r²SCAN", "starting_structure": "a calculated one from the Alexandria database"}, "ground_state": {"method": "r²SCAN", "program": "our DFT code", "energy_above_hull_meV_per_atom": 53, "magnetic_order": "antiferromagnetic"}, "notes_on_the_results": {"notes": ["The remaining notes are on the crystal's structure and ground state.", "In its magnetic order, a distortion shifts atoms by up to 0.03 Å, which is averaged out in the structure that is given."]}, "run_times": {"this_property": ["Our DFT code, r²SCAN single point with Bader charges (32 atoms, 168 k-points, spin-polarised): 1.9 min on 16 vCPUs (AMD EPYC)."]}}